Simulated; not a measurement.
{"formula": "ScFePd4Ga2", "space_group": "P4/mmm", "property": "relaxed structure and formation energy", "method": {"name": "r²SCAN", "program": "dft", "known_error": "On magnetic metals in our tests, it missed measured formation enthalpies by 0.08 eV per atom and volumes by 2% on average. Its competing phases and elements may have used any of our builds. Put on one zero, their energies agreed within 0.13 meV per atom in nine of ten, but about one magnetic run in fifty ended in another state."}, "notes": ["A learned potential took the relaxation's first steps, and DFT finished it. No distortion of lower symmetry was looked for, except any that an order of spins or orbitals brings, so the crystal may be unstable against one.", "The hull is built from a list of measured and predicted phases of these elements, in the same method. Most of those were relaxed by a learned potential and then loosely by DFT, which in a few left the potential's cell as it was.", "In our tests the cohesive energies of 22 transition metals missed by 0.4 eV per atom on average, and a compound carries its elements' errors in proportion.", "The states at the Fermi level are averaged over about 0.1 eV.", "A label such as Ga1 counts that element's sites, in the structure's order.", "Our list of phases has no other structure of this formula, so none was compared.", "r²SCAN puts the magnetic metals Cr, Fe and Co too low in energy beside many of their compounds, so one that has been made can seem unstable, most of all where that element is among its competing phases. In our tests, the formation energies of CoSb, Co₂P, Zr₂Co, HfCo₂, FeGe, FeSi and Cr₃Si lay about 0.1 to 0.2 eV per atom above measured ones, but those of Pt's alloys with Cr or Fe (CrPt₃, FePt, FePt₃ and Fe₃Pt) lay about as far below.", "r²SCAN can give a metal moments that are too large, or that the real one lacks, and can choose the wrong order."], "values": {"formation_energy_eV_per_atom": -0.624, "energy_above_hull_meV_per_atom": 74, "cohesive_energy_eV_per_atom": 4.47, "band_gap_eV": 0.0, "states_at_fermi_level_per_eV_per_atom": 0.52, "unenhanced_sommerfeld_coefficient_mJ_per_K2_per_mol_of_atoms": 1.23, "density_g_per_cm3": 9.21, "volume_Å3_per_atom": 15.0, "magnetic_order": "antiferromagnetic", "kind_of_order_is_decided_in_this_method": true, "net_moment_μB_per_formula_unit": 0.0, "dimensions_of_bonding": 3, "is_polar": false, "nearest_neighbours_Å": {"Fe–Pd": 2.64, "Pd–Ga": 2.64, "Sc–Pd": 2.74}, "neighbours": {"Sc": "8 Pd at 2.74 Å and 6 Ga (4 at 3.08 and 2 at 3.17 Å)", "Fe": "8 Pd at 2.64 Å and 6 Ga (4 at 3.08 and 2 at 3.17 Å)", "Pd": "2 Fe at 2.64 Å, 4 Ga (2 at 2.64 and 2 at 2.74 Å), 2 Sc at 2.74 Å and 5 Pd (1 at 3.00 and 4 at 3.08 Å)", "Ga1": "8 Pd at 2.64 Å, 4 Fe at 3.08 Å and 2 Sc at 3.17 Å", "Ga2": "8 Pd at 2.74 Å, 4 Sc at 3.08 Å and 2 Fe at 3.17 Å"}, "lowest_mixture_of_other_formulas": [{"formula": "ScPd5Ga2", "space_group": "I4/mmm", "share_of_atoms": 0.5, "formation_energy_eV_per_atom": -0.779, "structure_is_by_analogy": true}, {"formula": "ScPd3Ga2", "space_group": "P6_3/mmc", "share_of_atoms": 0.375, "formation_energy_eV_per_atom": -0.824, "structure_is_by_analogy": true}, {"formula": "Fe", "share_of_atoms": 0.125}], "energy_above_that_mixture_meV_per_atom": 74}, "structure": {"cell": {"a": 4.35, "c": 6.342}, "sites": [["Sc", "1a", 0, 0, 0], ["Fe", "1d", 0.5, 0.5, 0.5], ["Pd", "4i", 0, 0.5, 0.2632], ["Ga", "1b", 0, 0, 0.5], ["Ga", "1c", 0.5, 0.5, 0]], "relaxed_in": "r²SCAN", "before_relaxation": {"source": "a calculated one from the Open Quantum Materials Database", "space_group": "P4/mmm", "cell": {"a": 4.312, "c": 6.493}, "sites": [["Sc", "1a", 0, 0, 0], ["Fe", "1d", 0.5, 0.5, 0.5], ["Pd", "4i", 0, 0.5, 0.2643], ["Ga", "1b", 0, 0, 0.5], ["Ga", "1c", 0.5, 0.5, 0]]}}, "notes_on_the_results": {"notes": ["The formation energy is relative to hcp Sc (ferromagnetic in r²SCAN, unlike the real metal; the moments lower that metal by about 40 meV per Sc atom), ferromagnetic bcc Fe, fcc Pd (ferromagnetic in r²SCAN, unlike the real metal; the moments lower that metal by about 10 meV per Pd atom) and α-Ga."]}, "run_times": {"relaxation_and_ground_state": ["The learned potential PET-OMat, first guess at the structure, which DFT may not use (8 atoms): 8 s on 4 vCPUs (AMD EPYC).", "r²SCAN single point, 6 runs: from 9 s (8 atoms, 256 k-points, light settings) to 29 s (8 atoms, 720 k-points, spin-polarised) on 4 vCPUs (Intel Xeon), summing to 1.9 min.", "r²SCAN single point, 3 runs (16 atoms, spin-polarised): from 8 s to 19 s (both of those: 128 k-points, light settings) on 16 vCPUs, summing to 43 s.", "r²SCAN relaxation, 6 runs (spin-polarised): from 9 s (8 atoms, 300 k-points, 8 steps) to 33 s (16 atoms, 384 k-points, 7 steps) on 16 vCPUs, summing to 1.8 min.", "r²SCAN single point (16 atoms, 128 k-points, spin-polarised, light settings): 50 s on 4 vCPUs (Intel Xeon).", "r²SCAN single point with band energies (16 atoms, 384 k-points, bands at 111 k-points, spin-polarised): 45 s on 16 vCPUs (Intel Xeon).", "Together these used 64 vCPU-minutes."]}}